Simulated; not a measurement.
{"formula": "Bi3AsO7", "space_group": "P-1", "property": "electric field gradients and quadrupole couplings", "method": {"name": "r²SCAN", "program": "dft", "known_error": "In our tests on 74 crystals, 83 quadrupole couplings of various elements lay typically 10% from the measured ones, and within 25% four times in five, though small ones can be far off."}, "notes": ["The gradients are for atoms at rest. Vzz is the tensor's principal value of largest size. A coupling is the size of eQVzz/h, for the isotope's tabulated quadrupole moment Q (Stone, IAEA, INDC(NDS)-0833, 2021, and for Bi arXiv:2503.19488). A site's number counts its element's sites in the structure's order. The gradients are calculated with harder PAW data than usual, which can change the gradients at elements other than Bi by about a tenth.", "Spin–orbit coupling is left out, which can move the gradients at and beside Bi. In our tests it moved some heavy elements' by next to nothing, and Bi's in Bi₂Se₃ by over half.", "The remaining notes are on the crystal's structure and ground state.", "With spin–orbit coupling a gap in r²SCAN is usually too narrow, so it needn't be nearer the real one than the gap without."], "caution": "Some of these results are doubtful; see the notes after them.", "structure": {"cell": {"a": 6.341, "b": 7.135, "c": 7.455, "alpha": 74.3, "beta": 89.22, "gamma": 74.87}, "sites": [["Bi", "2i", 0.2324, 0.5858, 0.3506], ["Bi", "2i", 0.2637, 0.5101, 0.8703], ["Bi", "2i", 0.4877, 0.01, 0.2531], ["As", "1a", 0, 0, 0], ["As", "1b", 0, 0, 0.5], ["O", "2i", 0.0851, 0.9411, 0.2659], ["O", "2i", 0.1197, 0.7328, 0.6042], ["O", "2i", 0.1468, 0.737, 0.0314], ["O", "2i", 0.2487, 0.0744, 0.9451], ["O", "2i", 0.2632, 0.0522, 0.518], ["O", "2i", 0.455, 0.3774, 0.1733], ["O", "2i", 0.4675, 0.339, 0.6548]], "relaxed_in": "r²SCAN", "starting_structure": "a guess, made by putting other elements into another crystal's structure, and relaxing or resizing it with learned potentials"}, "values": {"sites": {"Bi1": {"Vzz_1e21_V_per_m2": -64.4, "asymmetry": 0.17, "Vzz_axis": "towards a neighbouring O", "isotope": "209Bi", "quadrupole_coupling_size_MHz": 657, "highest_NQR_line_MHz": 109}, "Bi2": {"Vzz_1e21_V_per_m2": -56.7, "asymmetry": 0.15, "Vzz_axis": "towards a neighbouring O", "isotope": "209Bi", "quadrupole_coupling_size_MHz": 578, "highest_NQR_line_MHz": 96.2}, "Bi3": {"Vzz_1e21_V_per_m2": -11.1, "asymmetry": 0.79, "Vzz_axis": "at 20° to its shortest bond (to O)", "isotope": "209Bi", "quadrupole_coupling_size_MHz": 113, "highest_NQR_line_MHz": 17.9}, "As1": {"Vzz_1e21_V_per_m2": 14.9, "asymmetry": 0.4, "isotope": "75As", "quadrupole_coupling_size_MHz": 112, "highest_NQR_line_MHz": 57.6}, "As2": {"Vzz_1e21_V_per_m2": 12.2, "asymmetry": 0.07, "isotope": "75As", "quadrupole_coupling_size_MHz": 92.0, "highest_NQR_line_MHz": 46.0}, "O1": {"Vzz_1e21_V_per_m2": 10.7, "asymmetry": 0.81, "isotope": "17O", "quadrupole_coupling_size_MHz": 6.6, "highest_NQR_line_MHz": 1.8}, "O2": {"Vzz_1e21_V_per_m2": 11.4, "asymmetry": 0.72, "isotope": "17O", "quadrupole_coupling_size_MHz": 7.07, "highest_NQR_line_MHz": 1.96}, "O3": {"Vzz_1e21_V_per_m2": 10.1, "asymmetry": 0.97, "isotope": "17O", "quadrupole_coupling_size_MHz": 6.28, "highest_NQR_line_MHz": 1.67}, "O4": {"Vzz_1e21_V_per_m2": 12.0, "asymmetry": 0.38, "isotope": "17O", "quadrupole_coupling_size_MHz": 7.46, "highest_NQR_line_MHz": 2.18}, "O5": {"Vzz_1e21_V_per_m2": 11.8, "asymmetry": 0.56, "isotope": "17O", "quadrupole_coupling_size_MHz": 7.3, "highest_NQR_line_MHz": 2.08}, "O6": {"Vzz_1e21_V_per_m2": 4.88, "asymmetry": 0.45, "isotope": "17O", "quadrupole_coupling_size_MHz": 3.02, "highest_NQR_line_MHz": 0.873}, "O7": {"Vzz_1e21_V_per_m2": 5.17, "asymmetry": 0.47, "isotope": "17O", "quadrupole_coupling_size_MHz": 3.2, "highest_NQR_line_MHz": 0.922}}}, "ground_state": {"method": "r²SCAN", "program": "dft", "energy_above_hull_meV_per_atom": 63, "magnetic_order": "none"}, "notes_on_the_results": {"notes": ["By Löwdin's projections, Bi1's p orbital along the axis of Vzz holds 0.67 electrons, and the two across it 0.51 each on average; Bi2's p orbital along the axis of Vzz holds 0.68 electrons, and the two across it 0.52 each on average; Bi3's p orbital along the axis of Vzz holds 0.53 electrons, and the two across it 0.51 each on average. These counts move charge from anions to cations, so they compare only between sites with like neighbours, and to about 0.03 electron. In our tests an imbalance of under 0.2 electron followed the gradient poorly.", "Where the asymmetry is near 1, Vzz's sign and axis say little.", "The remaining notes are on the crystal's structure and ground state.", "Without spin–orbit coupling, a wide gap in r²SCAN of an oxide of Bi is typically within about 10% of the measured edge of absorption."]}, "run_times": {"this_property": ["r²SCAN single point with electric field gradients (22 atoms, 144 k-points, 800 eV cutoff): 60 s on 16 vCPUs (AMD EPYC).", "r²SCAN single point (22 atoms, 144 k-points): 30 s on 16 vCPUs (AMD EPYC).", "Together these used 24 vCPU-minutes."]}}